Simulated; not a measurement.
{"formula": "TiOCl", "space_group": "Pmmn", "property": "relaxed structure and ground state", "method": {"name": "r²SCANh", "program": "dft", "in_general": "The crystal is relaxed with density functional theory in a plane-wave PAW code, using r²SCANh, a hybrid of r²SCAN with a tenth of exact exchange, with spin. DFT starts from a learned potential's guess (PET-MAD or PET-OMat) where that lies near the starting structure, and from the starting structure too where the guess goes far. A few collinear magnetic orders are tried wherever a moment survives, and the relaxation keeps the starting symmetry unless such an order lowers it. All this is at 0 K, for perfectly ordered crystals, without zero-point energy, spin–orbit coupling, a Hubbard U or long-range dispersion forces. Here r²SCAN relaxes each crystal first and searches its magnetic orders. r²SCANh then relaxes it again on a coarser k-mesh, and its energy is corrected to the usual mesh by the change that r²SCAN shows between the two. That leaves an error of about 2 meV per atom in an insulator, and up to 20 in a metal. Where both functionals give a crystal no moments and a gap of over 0.15 eV, and r²SCAN shows that the coarser mesh displaces its structure, that is corrected in the same way."}, "structure": {"origin_choice": 2, "cell": {"a": 3.398, "b": 3.764, "c": 8.29}, "sites": [["Ti", "2a", 0.25, 0.25, 0.1154], ["O", "2b", 0.25, 0.75, 0.0532], ["Cl", "2b", 0.25, 0.75, 0.6789]], "relaxed_in": "r²SCANh", "starting_structure": "a measured one from the Crystallography Open Database", "before_relaxation": {"space_group": "Pmmn", "origin_choice": 2, "cell": {"a": 3.361, "b": 3.786, "c": 8.045}, "sites": [["Ti", "2a", 0.25, 0.25, 0.1193], ["O", "2b", 0.25, 0.75, 0.0554], ["Cl", "2b", 0.25, 0.75, 0.668]]}}, "values": {"volume_Å3_per_atom": 17.67, "density_g_per_cm3": 3.11, "band_gap_eV": 1.62, "least_direct_gap_eV": 1.67, "magnetic_order": "antiferromagnetic", "net_spin_moment_μB_per_formula_unit": 0.0, "largest_atomic_spin_moment_μB": 0.67}, "measured": ["Measured at an unlisted temperature: a = 3.361 Å, b = 3.786 Å and c = 8.045 Å (Zhurnal Neorganicheskoi Khimii 35, 1945, 1990; COD 1534961). The relaxed volume is 3.6% larger. In the measured cell, the relaxed fractional coordinates put every atom within 0.09 Å of its measured place."], "notes_on_the_results": {"notes": ["Relaxed TiOCl: space group Pmmn, 6 atoms in the primitive cell, 17.67 Å³ per atom, 3.11 g/cm³", "Neighbours: Ti has 4 O (2 at 1.95 and 2 at 2.20 Å, the nearest two 149° apart) and 2 Cl at 2.41 Å [TiO₄Cl₂ octahedron, uneven bonds, angles 80 to 101°]. O has 4 Ti (2 at 1.95 and 2 at 2.20 Å, the nearest two 149° apart). Cl has 2 Ti at 2.41 Å (90° apart). The shortest Ti–Ti distance is 3.18 Å.", "The strongest bonds, judged by their lengths, form layers, and the shortest contact between those is Cl–Cl at 3.90 Å.", "DFT ends in this structure both from the starting structure and from a learned potential's guess. Those two relaxations were in r²SCAN, from whose result r²SCANh went on.", "Formation energy: −2.732 eV per atom, from hcp Ti (space group P6_3/mmc), O₂ molecules and Cl₂ molecules.", "Magnetism: antiferromagnetic, with no net moment. Spins are opposed in half of the Ti–Ti pairs at 3.18 Å and in all at 3.40 Å. The spins form alternating (102) layers, 2.6 Å apart. The pairs that O bridges at over 140° are Ti–O–Ti at 3.76 Å (149°), all parallel. The moments within atomic spheres, whose radii are about 0.4 of each atom's shortest bond and so grow with it, are Ti ±0.67 μB. r²SCAN searched the magnetic orders from 14 collinear starts, and its best with opposed spins was then relaxed in r²SCANh, as were parallel spins. In r²SCANh it lies 14.7 meV per Ti below them. In r²SCAN itself, the best order with opposed spins lies 23 meV per Ti below parallel spins. The parallel state has little or no gap there.", "r²SCAN had relaxed the crystal to 17.64 Å³ per atom.", "Band gap (r²SCANh): 1.62 eV, indirect. The least direct gap is 1.67 eV. That is in the zone of the magnetic cell, which is twice as large as the crystal's primitive cell and folds its bands. On this structure r²SCAN's gap is 0.31 eV, and its least direct gap is 0.35 eV."]}, "run_times": {"this_calculation": ["r²SCAN single point, 40 runs: from 4 s (6 atoms, 168 k-points, light settings) to 35 s (6 atoms, 792 k-points, spin-polarised) on 4 vCPUs, summing to 7.9 min.", "r²SCAN single point, 3 runs (spin-polarised): from 6 s (12 atoms, 168 k-points) to 23 s (24 atoms, 54 k-points, light settings) on 16 vCPUs, summing to 51 s.", "r²SCAN relaxation, 13 runs (spin-polarised): from 6 s (6 atoms, 336 k-points, 6 steps) to 1.9 min (12 atoms, 440 k-points, 14 steps) on 16 vCPUs, summing to 5.7 min.", "r²SCAN relaxation (6 atoms, 144 k-points, spin-polarised, 5 steps): 22 s on 4 vCPUs (Intel Xeon).", "r²SCANh single point, 3 runs (spin-polarised): from 8 s (12 atoms, 36 k-points) to 25 s (12 atoms, 54 k-points) on 16 vCPUs (AMD EPYC), summing to 48 s.", "PBEsol+U single point, 4 runs (spin-polarised): from 6 s (6 atoms, 24 k-points) to 8 s (12 atoms, 18 k-points) on 4 vCPUs (Intel Xeon), summing to 29 s.", "PBEsol+U search for the lowest filling of the orbitals, 2 runs (spin-polarised, light settings): 19 s (6 atoms, 24 k-points) and 51 s (12 atoms, 18 k-points) on 4 vCPUs (Intel Xeon).", "r²SCANh single point, 2 runs (spin-polarised): 37 s (6 atoms, 108 k-points) and 95 s (12 atoms, 54 k-points) on 16 vCPUs (AMD EPYC).", "r²SCANh relaxation, 2 runs (spin-polarised): 28 s (6 atoms, 108 k-points, 5 steps) and 63 s (12 atoms, 54 k-points, 7 steps) on 16 vCPUs (AMD EPYC).", "r²SCAN single point with band energies, 2 runs (12 atoms, 168 k-points, spin-polarised): 8 s (bands at 10 k-points) and 11 s (bands at 155 k-points) on 16 vCPUs.", "r²SCANh single point with band energies (12 atoms, 36 k-points, bands at 1 k-point, spin-polarised): 15 s on 16 vCPUs (AMD EPYC).", "Together these used 3.8 vCPU-hours."]}}